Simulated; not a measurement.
{"series": "Ions by the loss of OH from Zr(OH)3X, in the gas", "what_changes": "the ligand X", "about": "These values are gathered from the members' own records, and the series may have further members that aren't given here. A pair of members is compared in the methods that have both. The methods disagree on it if two put it in opposite orders, each by more than any stated margin, and it's otherwise too close to tell if one is within that margin. Signs are counted likewise. A percentage is null where the mean size is within the margin. Agreement between methods doesn't show that they're right.", "quantities": [{"quantity": "the threshold at 0 K of dissociative attachment, with the electron on what is lost, in eV", "methods_and_checks": ["A threshold is the least energy that an electron has to bring for the parts at rest, with no barrier or resonance calculated, and a negative one means that the step gives out energy. Single points in PySCF, in a triple-zeta basis with diffuse functions (quadruple zeta for CCSD(T)), on ωB97X-D3(BJ) structures, with a shared spin–orbit shift and, unless the value is vertical, zero-point energy. A member may never have been made. Each ion has the lowest form that any start reached. Other isomers weren't searched for, and may lie lower. Thresholds of attachment aren't checked against measurements."], "members": [{"member": "e⁻ + ZrCp(OH)3 → ZrCp(OH)2 + OH⁻ (X = Cp)", "ωB97M-V": 3.33, "PBE0-D3(BJ)": 3.31, "r²SCAN-D4": 3.33, "B2GP-PLYP-D3(BJ)": 3.32}, {"member": "e⁻ + ZrF(OH)3 → ZrF(OH)2 + OH⁻ (X = F)", "ωB97M-V": 3.73, "PBE0-D3(BJ)": 3.7, "r²SCAN-D4": 3.69, "B2GP-PLYP-D3(BJ)": 3.72, "CCSD(T)": 3.7}, {"member": "e⁻ + ZrCl(OH)3 → ZrCl(OH)2 + OH⁻ (X = Cl)", "ωB97M-V": 3.68, "PBE0-D3(BJ)": 3.66, "r²SCAN-D4": 3.65, "B2GP-PLYP-D3(BJ)": 3.67, "CCSD(T)": 3.65}, {"member": "e⁻ + Zr(NMe2)(OH)3 → Zr(NMe2)(OH)2 + OH⁻ (X = NMe2, dimethylamido)", "ωB97M-V": 3.64, "PBE0-D3(BJ)": 3.6, "r²SCAN-D4": 3.56, "B2GP-PLYP-D3(BJ)": 3.62, "CCSD(T)": 3.58}, {"member": "e⁻ + Zr(OH)4 → Zr(OH)3 + OH⁻ (X = OH, hydroxo)", "ωB97M-V": 3.68, "PBE0-D3(BJ)": 3.65, "r²SCAN-D4": 3.63, "B2GP-PLYP-D3(BJ)": 3.66, "CCSD(T)": 3.64}], "agreement": {"margin": 0.05, "all methods": {"on_each_member's_sign": {"agree": 5, "disagree": 0}, "on_each_pair's_order": {"agree": 5, "disagree": 0, "too_close_to_tell": 5}}, "PBE0-D3(BJ) against ωB97M-V": {"on_each_member's_sign": {"agree": 5, "disagree": 0}, "on_each_pair's_order": {"agree": 5, "disagree": 0, "too_close_to_tell": 5}, "mean_difference": -0.028, "mean_absolute_difference_as_percent_of_the_mean_size": 0.8, "mean_absolute_difference_in_changes_between_members_as_percent_of_their_mean_size": 6.0}, "r²SCAN-D4 against ωB97M-V": {"on_each_member's_sign": {"agree": 5, "disagree": 0}, "on_each_pair's_order": {"agree": 5, "disagree": 0, "too_close_to_tell": 5}, "mean_difference": -0.04, "mean_absolute_difference_as_percent_of_the_mean_size": 1.1, "mean_absolute_difference_in_changes_between_members_as_percent_of_their_mean_size": 21.4}, "B2GP-PLYP-D3(BJ) against ωB97M-V": {"on_each_member's_sign": {"agree": 5, "disagree": 0}, "on_each_pair's_order": {"agree": 5, "disagree": 0, "too_close_to_tell": 5}, "mean_difference": -0.014, "mean_absolute_difference_as_percent_of_the_mean_size": 0.4, "mean_absolute_difference_in_changes_between_members_as_percent_of_their_mean_size": 3.6}, "CCSD(T) against ωB97M-V": {"on_each_member's_sign": {"agree": 4, "disagree": 0}, "on_each_pair's_order": {"agree": 1, "disagree": 0, "too_close_to_tell": 5}, "mean_difference": -0.04, "mean_absolute_difference_as_percent_of_the_mean_size": 1.1, "mean_absolute_difference_in_changes_between_members_as_percent_of_their_mean_size": null}}}, {"quantity": "the threshold at 0 K of dissociative ionisation, in eV", "methods_and_checks": ["A threshold is the least energy that an electron has to bring for the parts at rest, with no barrier or resonance calculated, and a negative one means that the step gives out energy. Single points in PySCF, in a triple-zeta basis with diffuse functions (quadruple zeta for CCSD(T)), on ωB97X-D3(BJ) structures, with a shared spin–orbit shift and, unless the value is vertical, zero-point energy. A member may never have been made. Each ion has the lowest form that any start reached. Other isomers weren't searched for, and may lie lower. The check that follows covers only the members that are marked as within it. On 16 measured thresholds of dissociative ionisation (of halomethanes, three hydrides and three carbonyls), ωB97M-V is off by a mean of 0.25 eV (2.1%), which passes the limit of 3% that was set beforehand, as do its trends."], "members": [{"member": "e⁻ + ZrCp(OH)3 → ZrCp(OH)2⁺ + OH + 2 e⁻ (X = Cp)", "ωB97M-V": 10.95, "PBE0-D3(BJ)": 10.81, "r²SCAN-D4": 10.93, "B2GP-PLYP-D3(BJ)": 10.97}, {"member": "e⁻ + ZrF(OH)3 → ZrF(OH)2⁺ + OH + 2 e⁻ (X = F)", "ωB97M-V": 12.23, "PBE0-D3(BJ)": 12.08, "r²SCAN-D4": 12.08, "B2GP-PLYP-D3(BJ)": 12.28, "CCSD(T)": 12.34}, {"member": "e⁻ + ZrCl(OH)3 → ZrCl(OH)2⁺ + OH + 2 e⁻ (X = Cl)", "ωB97M-V": 12.25, "PBE0-D3(BJ)": 12.09, "r²SCAN-D4": 12.1, "B2GP-PLYP-D3(BJ)": 12.29, "CCSD(T)": 12.35}, {"member": "e⁻ + Zr(NMe2)(OH)3 → Zr(NMe2)(OH)2⁺ + OH + 2 e⁻ (X = NMe2, dimethylamido)", "ωB97M-V": 11.2, "PBE0-D3(BJ)": 11.03, "r²SCAN-D4": 11.06, "B2GP-PLYP-D3(BJ)": 11.19, "CCSD(T)": 11.26}, {"member": "e⁻ + Zr(OH)4 → Zr(OH)3⁺ + OH + 2 e⁻ (X = OH, hydroxo)", "ωB97M-V": 11.71, "PBE0-D3(BJ)": 11.55, "r²SCAN-D4": 11.57, "B2GP-PLYP-D3(BJ)": 11.75, "CCSD(T)": 11.81}], "agreement": {"margin": 0.05, "all methods": {"on_each_member's_sign": {"agree": 5, "disagree": 0}, "on_each_pair's_order": {"agree": 9, "disagree": 0, "too_close_to_tell": 1}}, "PBE0-D3(BJ) against ωB97M-V": {"on_each_member's_sign": {"agree": 5, "disagree": 0}, "on_each_pair's_order": {"agree": 9, "disagree": 0, "too_close_to_tell": 1}, "mean_difference": -0.156, "mean_absolute_difference_as_percent_of_the_mean_size": 1.3, "mean_absolute_difference_in_changes_between_members_as_percent_of_their_mean_size": 1.9}, "r²SCAN-D4 against ωB97M-V": {"on_each_member's_sign": {"agree": 5, "disagree": 0}, "on_each_pair's_order": {"agree": 9, "disagree": 0, "too_close_to_tell": 1}, "mean_difference": -0.12, "mean_absolute_difference_as_percent_of_the_mean_size": 1.0, "mean_absolute_difference_in_changes_between_members_as_percent_of_their_mean_size": 7.4}, "B2GP-PLYP-D3(BJ) against ωB97M-V": {"on_each_member's_sign": {"agree": 5, "disagree": 0}, "on_each_pair's_order": {"agree": 9, "disagree": 0, "too_close_to_tell": 1}, "mean_difference": 0.028, "mean_absolute_difference_as_percent_of_the_mean_size": 0.3, "mean_absolute_difference_in_changes_between_members_as_percent_of_their_mean_size": 3.9}, "CCSD(T) against ωB97M-V": {"on_each_member's_sign": {"agree": 4, "disagree": 0}, "on_each_pair's_order": {"agree": 5, "disagree": 0, "too_close_to_tell": 1}, "mean_difference": 0.0925, "mean_absolute_difference_as_percent_of_the_mean_size": 0.8, "mean_absolute_difference_in_changes_between_members_as_percent_of_their_mean_size": 4.1}}}, {"quantity": "the threshold at 0 K of dissociative attachment, with the electron on what remains, in eV", "methods_and_checks": ["A threshold is the least energy that an electron has to bring for the parts at rest, with no barrier or resonance calculated, and a negative one means that the step gives out energy. Single points in PySCF, in a triple-zeta basis with diffuse functions (quadruple zeta for CCSD(T)), on ωB97X-D3(BJ) structures, with a shared spin–orbit shift and, unless the value is vertical, zero-point energy. A member may never have been made. Each ion has the lowest form that any start reached. Other isomers weren't searched for, and may lie lower. Thresholds of attachment aren't checked against measurements."], "members": [{"member": "e⁻ + ZrF(OH)3 → ZrF(OH)2⁻ + OH (X = F)", "ωB97M-V": 4.98, "PBE0-D3(BJ)": 4.87, "r²SCAN-D4": 4.93, "B2GP-PLYP-D3(BJ)": 4.95, "CCSD(T)": 4.87}, {"member": "e⁻ + ZrCl(OH)3 → ZrCl(OH)2⁻ + OH (X = Cl)", "ωB97M-V": 4.79, "PBE0-D3(BJ)": 4.71, "r²SCAN-D4": 4.77, "B2GP-PLYP-D3(BJ)": 4.78, "CCSD(T)": 4.7}, {"member": "e⁻ + Zr(NMe2)(OH)3 → Zr(NMe2)(OH)2⁻ + OH (X = NMe2, dimethylamido)", "ωB97M-V": 5.18, "PBE0-D3(BJ)": 5.03, "r²SCAN-D4": 5.05, "B2GP-PLYP-D3(BJ)": 5.08, "CCSD(T)": 4.99}, {"member": "e⁻ + Zr(OH)4 → Zr(OH)3⁻ + OH (X = OH, hydroxo)", "ωB97M-V": 5.16, "PBE0-D3(BJ)": 5.01, "r²SCAN-D4": 5.06, "B2GP-PLYP-D3(BJ)": 5.12, "CCSD(T)": 5.04}], "agreement": {"margin": 0.05, "all methods": {"on_each_member's_sign": {"agree": 4, "disagree": 0}, "on_each_pair's_order": {"agree": 5, "disagree": 0, "too_close_to_tell": 1}}, "PBE0-D3(BJ) against ωB97M-V": {"on_each_member's_sign": {"agree": 4, "disagree": 0}, "on_each_pair's_order": {"agree": 5, "disagree": 0, "too_close_to_tell": 1}, "mean_difference": -0.123, "mean_absolute_difference_as_percent_of_the_mean_size": 2.4, "mean_absolute_difference_in_changes_between_members_as_percent_of_their_mean_size": 18.5}, "r²SCAN-D4 against ωB97M-V": {"on_each_member's_sign": {"agree": 4, "disagree": 0}, "on_each_pair's_order": {"agree": 5, "disagree": 0, "too_close_to_tell": 1}, "mean_difference": -0.075, "mean_absolute_difference_as_percent_of_the_mean_size": 1.5, "mean_absolute_difference_in_changes_between_members_as_percent_of_their_mean_size": 28.1}, "B2GP-PLYP-D3(BJ) against ωB97M-V": {"on_each_member's_sign": {"agree": 4, "disagree": 0}, "on_each_pair's_order": {"agree": 5, "disagree": 0, "too_close_to_tell": 1}, "mean_difference": -0.045, "mean_absolute_difference_as_percent_of_the_mean_size": 0.9, "mean_absolute_difference_in_changes_between_members_as_percent_of_their_mean_size": 20.7}, "CCSD(T) against ωB97M-V": {"on_each_member's_sign": {"agree": 4, "disagree": 0}, "on_each_pair's_order": {"agree": 5, "disagree": 0, "too_close_to_tell": 1}, "mean_difference": -0.127, "mean_absolute_difference_as_percent_of_the_mean_size": 2.5, "mean_absolute_difference_in_changes_between_members_as_percent_of_their_mean_size": 23.0}}}]}